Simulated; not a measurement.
{"formula": "Pb2GeI6", "space_group": "R-3m", "property": "effective masses", "method": {"name": "r²SCAN+rVV10 without spin–orbit coupling or phonons, as the bare bands' conductivity masses, averaged over each edge's carriers at 300 K", "program": "The DFT code and BoltzTraP2 26.3.1", "known_error": "Without spin–orbit coupling, masses in compounds of Tl, Pb, Bi, Po or At can be far off, and in our tests on two lead chalcogenides were about four times the measured ones or more."}, "notes": ["A carrier's mass is the harmonic mean over directions.", "The distance to the next band is the least at one k-point, among the states within 0.1 eV of the edge.", "A density-of-states mass gives the effective density of states at 300 K, and can lie under the conductivity mass where a band isn't parabolic.", "Spin–orbit coupling on its heavy atoms can change the masses markedly.", "Values are capped at 50 mₑ. A heavier mass is only rough, and the interpolation's noise can make it far too light.", "Coordinates of k are in the reciprocal axes of the conventional cell.", "The remaining notes are on the crystal's structure and ground state.", "Without spin–orbit coupling, the gap in r²SCAN+rVV10 of a halide of Tl or Pb is typically about 10% too narrow.", "With spin–orbit coupling a gap in r²SCAN+rVV10 is usually too narrow, so it needn't be nearer the real one than the gap without."], "values": {"electron_mass_mₑ": 0.43, "electron_masses_by_direction_mₑ": {"in the ab plane": 0.28, "along c": "over 50"}, "electron_density_of_states_mass_mₑ": 0.65, "effective_density_of_conduction_states_at_300_K_per_cm3": 1.3e+19, "conduction_bottom_at": "zone-boundary point k = (0, 0, 1.5)", "distance_to_the_next_conduction_band_eV": 0.6, "hole_mass_mₑ": 1.9, "hole_masses_by_direction_mₑ": {"in the ab plane": 1.9, "along c": 1.9}, "hole_density_of_states_mass_mₑ": 1.7, "effective_density_of_valence_states_at_300_K_per_cm3": 5.5e+19, "valence_top_at": "zone-boundary point k = (0, 0, 1.5)", "distance_to_the_next_valence_band_eV": 0.07}, "structure": {"cell": {"a": 4.427, "c": 63.453}, "sites": [["Pb", "6c", 0, 0, 0.4429], ["Ge", "3a", 0, 0, 0], ["I", "6c", 0, 0, 0.0788], ["I", "6c", 0, 0, 0.1929], ["I", "6c", 0, 0, 0.3072]], "relaxed_in": "r²SCAN+rVV10", "starting_structure": "a calculated one, made by putting other elements into a structure from the Materials Project or the Crystallography Open Database and relaxing it with the learned potential PET-OMat"}, "ground_state": {"method": "r²SCAN+rVV10", "program": "dft", "energy_above_hull_meV_per_atom": 12, "magnetic_order": "none"}, "notes_on_the_results": {"notes": ["Electrons, whose edge lies at the zone-boundary point k = (0, 0, 1.5): 0.28 mₑ in the ab plane and 790 along c, with a harmonic mean of 0.43. Their density-of-states mass, with all bands and valleys, is 0.65 mₑ. At the edge's own wavevector, the next band lies 0.70 eV higher. Among the states within 0.1 eV of the edge, that vertical distance falls to about 0.60 eV."]}, "run_times": {"this_property": ["r²SCAN+rVV10 single point with band energies (9 atoms, 25 k-points, bands at 24 k-points): 16 s on 4 vCPUs (Intel Xeon).", "r²SCAN+rVV10 single point with band energies, 5 runs (9 atoms, 25 k-points): from 10 s (bands at 47 k-points) to 50 s (bands at 320 k-points) on 16 vCPUs, summing to 2.0 min.", "BoltzTraP2, band interpolation and Boltzmann transport (9 atoms, 4 bands, 436 irreducible k-points): 11 s on 4 vCPUs (AMD EPYC).", "Together these used 34 vCPU-minutes."]}}